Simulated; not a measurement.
{"material": "amorphous Ga₀.₈Si₀.₂O₁.₃₇N₀.₁₅ on GaN", "family": "amorphous insulators on GaN and silicon carbide", "design": {"channel": "GaN", "host": "Ga", "guest": "Si", "share": 0.2, "nitrogen": 0.1}, "what": "one cell of amorphous Ga₀.₈Si₀.₂O₁.₃₇N₀.₁₅", "formula": "Ga40N8O68Si10", "method": "Quenched from the melt with the learned potential PET-MAD, which also gave the vibrations, and relaxed with its cell in r²SCAN (our DFT code). The gap with vibrations is from one snapshot, so its difference from the gap at rest is noisy. A gap is at Γ. It passes over one filled level for every 20 anions, and up to as many empty ones that are spread over fewer than ten atoms. The optical permittivity is from r²SCAN in VASP.", "check_against_measurements": {"summary": "Barriers for holes were compared with 18 photoemission values from three groups, mostly of simple oxides on GaN. A change of insulator within one group's values was 0.63 eV off, against 1.03 eV for predicting no change, but among the metal oxides alone it was hardly better than predicting no change. Barriers for electrons failed the same check (1.6 eV off, no better than no change), and oxynitrides, the interface's own dipole and the other properties are unchecked.", "properties": {"barrier for holes": {"bar": "missed, with an error in a change of 0.63 eV, where 0.5 was allowed and predicting no change gives 1.03", "least_change_taken_as_resolved": "0.65 eV"}}, "failed": {"barrier for electrons": "an error in a change of 1.63 eV, against a bar of 0.50 and 1.60 for predicting no change"}}, "known_limit": "Against 12 measured cases on GaN and SiC, ten of this method's conduction edges were within about 0.8 eV, as often high as low. MgO's was about 3 eV too low, and that of an oxide of Al and Ti 1.5 eV too high. So a change in the barrier for electrons between insulators was no better than predicting none.", "caveats": ["By our own rule, a cell is partly crystallised if its cations' strongest Bragg peak is over half a perfect crystal's. Glassy ones have 0.15 to 0.4 of it, and some lie between.", "The hybrid's gaps of these glasses can miss those of real films by about 2 eV either way. Silica's is 9.9 eV against a measured 8.9 (Afanas'ev and Stesmans, 2000), and MgO's barriers on GaN are 2.3 eV for holes and 0.1 for electrons, against a measured 1.2 and 2.8 (Supardan and colleagues, 2019)."], "quench_ps": 15.0, "partly_crystallised": false, "density_g_cm3": 4.241, "optical_permittivity_zz": 3.158, "gap_ev": {"r2scan": 2.851, "hse06": 3.957, "dielectric_dependent_pbe0": 5.333, "dielectric_dependent_pbe0_with_vibrations": 4.956}, "cations": {"Ga": {"anions_around": 4.25, "median_bond_angstrom": 1.882}, "Si": {"anions_around": 4.0, "median_bond_angstrom": 1.645}}, "largest_force_left_ev_angstrom": 0.042, "structure_from_learned_potential": {"lattice_angstrom": [[11.892, 0.0, 0.0], [0.0, 11.892, 0.0], [0.0, 0.0, 11.892]], "sites_fractional": [["Ga", 0.6097, 0.0428, 0.1411], ["Ga", 0.3676, 0.6505, 0.6913], ["O", 0.6144, 0.4388, 0.4672], ["O", 0.3636, 0.36, 0.4724], ["Ga", 0.1354, 0.8713, 0.6684], ["Ga", 0.359, 0.4844, 0.8634], ["O", 0.6716, 0.8753, 0.7633], ["Ga", 0.4722, 0.8226, 0.3207], ["Si", 0.3841, 0.3171, 0.2252], ["O", 0.1546, 0.8504, 0.5149], ["O", 0.8159, 0.9511, 0.5996], ["N", 0.8196, 0.8032, 0.3509], ["Ga", 0.9379, 0.926, 0.8367], ["O", 0.1446, 0.5206, 0.4291], ["Ga", 0.7483, 0.525, 0.7943], ["O", 0.1943, 0.4222, 0.6226], ["Ga", 0.6367, 0.3109, 0.2123], ["O", 0.4339, 0.3152, 0.0943], ["Ga", 0.1572, 0.9322, 0.0039], ["O", 0.4203, 0.8304, 0.4702], ["O", 0.8925, 0.5056, 0.1199], ["O", 0.0575, 0.6054, 0.6142], ["Ga", 0.7349, 0.7009, 0.4538], ["O", 0.7931, 0.5492, 0.4527], ["N", 0.5641, 0.0078, 0.5806], ["O", 0.2966, 0.7719, 0.3128], ["O", 0.662, 0.8912, 0.1313], ["Si", 0.518, 0.3702, 0.0021], ["Ga", 0.6982, 0.0126, 0.6917], ["O", 0.0975, 0.1532, 0.603], ["O", 0.2469, 0.9822, 0.6885], ["Ga", 0.0872, 0.314, 0.5615], ["O", 0.9825, 0.9881, 0.4664], ["O", 0.8506, 0.182, 0.5824], ["O", 0.7875, 0.5311, 0.9507], ["Ga", 0.4681, 0.1225, 0.6402], ["Ga", 0.2813, 0.7568, 0.4631], ["O", 0.2386, 0.9632, 0.1313], ["O", 0.5044, 0.336, 0.2925], ["Ga", 0.911, 0.553, 0.5719], ["O", 0.7517, 0.0496, 0.3952], ["N", 0.1752, 0.7629, 0.0454], ["Ga", 0.8558, 0.3163, 0.6772], ["Ga", 0.232, 0.7426, 0.8993], ["Ga", 0.3287, 0.0936, 0.1316], ["O", 0.6768, 0.6574, 0.766], ["O", 0.0692, 0.8495, 0.3133], ["Ga", 0.2792, 0.8108, 0.1666], ["O", 0.9521, 0.3938, 0.5729], ["Ga", 0.7549, 0.1302, 0.8967], ["O", 0.8947, 0.5515, 0.7391], ["Ga", 0.9562, 0.7523, 0.2849], ["O", 0.8936, 0.7835, 0.7898], ["O", 0.0864, 0.206, 0.9422], ["N", 0.3287, 0.1882, 0.2563], ["O", 0.0227, 0.9657, 0.7074], ["Si", 0.0995, 0.9342, 0.4126], ["O", 0.4863, 0.4893, 0.9491], ["Ga", 0.5726, 0.7643, 0.8091], ["O", 0.8562, 0.7054, 0.5713], ["Ga", 0.5615, 0.7812, 0.0728], ["O", 0.5317, 0.9712, 0.3057], ["O", 0.5022, 0.7766, 0.9389], ["O", 0.6706, 0.1661, 0.2087], ["Ga", 0.8349, 0.9304, 0.4449], ["Ga", 0.2569, 0.1622, 0.3945], ["O", 0.4541, 0.0526, 0.7924], ["Ga", 0.9483, 0.0625, 0.6129], ["Ga", 0.7215, 0.5264, 0.1102], ["O", 0.018, 0.9493, 0.9608], ["O", 0.6378, 0.0818, 0.9811], ["O", 0.6523, 0.7704, 0.5646], ["O", 0.9674, 0.2604, 0.7651], ["O", 0.4381, 0.7936, 0.1659], ["O", 0.3181, 0.1287, 0.5482], ["O", 0.0012, 0.624, 0.9518], ["N", 0.2766, 0.6429, 0.5676], ["O", 0.5295, 0.2743, 0.9025], ["O", 0.6052, 0.7345, 0.3406], ["O", 0.8298, 0.0284, 0.8065], ["O", 0.275, 0.8926, 0.897], ["O", 0.6372, 0.392, 0.0718], ["Si", 0.9731, 0.2672, 0.9017], ["Ga", 0.9954, 0.6678, 0.7623], ["O", 0.9541, 0.7552, 0.129], ["Si", 0.9969, 0.5161, 0.2201], ["Ga", 0.5123, 0.3264, 0.4626], ["Ga", 0.7095, 0.7887, 0.2374], ["O", 0.8022, 0.3283, 0.3961], ["O", 0.1519, 0.2767, 0.4243], ["O", 0.2579, 0.2037, 0.7462], ["Si", 0.0546, 0.6881, 0.07], ["Si", 0.7279, 0.4419, 0.3963], ["O", 0.1262, 0.7581, 0.7759], ["O", 0.2958, 0.4167, 0.242], ["O", 0.4659, 0.0395, 0.0824], ["O", 0.3098, 0.6312, 0.8403], ["O", 0.6759, 0.6741, 0.124], ["O", 0.6052, 0.1986, 0.4502], ["O", 0.2567, 0.3877, 0.9042], ["O", 0.9539, 0.602, 0.314], ["O", 0.1876, 0.0269, 0.3801], ["Ga", 0.3713, 0.9239, 0.7827], ["Ga", 0.2289, 0.2405, 0.8983], ["O", 0.6703, 0.1533, 0.759], ["N", 0.4424, 0.7944, 0.7124], ["Si", 0.9202, 0.5111, 0.9812], ["N", 0.485, 0.2774, 0.6457], ["Ga", 0.7638, 0.1948, 0.4511], ["O", 0.0931, 0.5803, 0.1444], ["Ga", 0.5907, 0.0449, 0.4236], ["Ga", 0.6014, 0.2965, 0.748], ["Ga", 0.5223, 0.8521, 0.5835], ["Ga", 0.4825, 0.1158, 0.9396], ["N", 0.7272, 0.3854, 0.7334], ["O", 0.7072, 0.4542, 0.2576], ["O", 0.8569, 0.2234, 0.9577], ["O", 0.9808, 0.4029, 0.9355], ["O", 0.4096, 0.4971, 0.712], ["Ga", 0.1757, 0.404, 0.3334], ["O", 0.3205, 0.1426, 0.9772], ["Si", 0.2241, 0.1169, 0.6502], ["O", 0.0411, 0.3971, 0.2562], ["Ga", 0.7696, 0.7729, 0.6851], ["Ga", 0.3568, 0.3747, 0.6253], ["Si", 0.1715, 0.5482, 0.5573]]}, "structure_after_r2scan": {"lattice_angstrom": [[11.917, 0.122, 0.032], [0.122, 11.733, -0.083], [0.032, -0.083, 11.958]], "sites_fractional": [["Ga", 0.6151, 0.046, 0.1325], ["Ga", 0.3698, 0.6512, 0.6921], ["O", 0.6182, 0.4394, 0.4663], ["O", 0.3654, 0.3653, 0.4737], ["Ga", 0.1369, 0.8669, 0.6672], ["Ga", 0.3596, 0.486, 0.8641], ["O", 0.6716, 0.8798, 0.7643], ["Ga", 0.4713, 0.8194, 0.3222], ["Si", 0.3847, 0.3201, 0.2279], ["O", 0.1535, 0.8474, 0.5135], ["O", 0.8151, 0.9489, 0.5992], ["N", 0.8199, 0.801, 0.3506], ["Ga", 0.9404, 0.927, 0.8369], ["O", 0.1394, 0.5205, 0.4351], ["Ga", 0.7479, 0.5264, 0.7954], ["O", 0.1947, 0.42, 0.6251], ["Ga", 0.6375, 0.3124, 0.2124], ["O", 0.4332, 0.3188, 0.0969], ["Ga", 0.1553, 0.9362, 0.0076], ["O", 0.4195, 0.8216, 0.4713], ["O", 0.8946, 0.5019, 0.1163], ["O", 0.0572, 0.6047, 0.6213], ["Ga", 0.7373, 0.7003, 0.4534], ["O", 0.7973, 0.5468, 0.4517], ["N", 0.5628, 0.0067, 0.58], ["O", 0.2953, 0.7668, 0.3122], ["O", 0.662, 0.8923, 0.1329], ["Si", 0.516, 0.3729, 0.0047], ["Ga", 0.6946, 0.0136, 0.688], ["O", 0.0977, 0.1517, 0.6031], ["O", 0.2473, 0.9789, 0.6857], ["Ga", 0.0878, 0.312, 0.5637], ["O", 0.9818, 0.9887, 0.4678], ["O", 0.8467, 0.181, 0.581], ["O", 0.7866, 0.5323, 0.9512], ["Ga", 0.4652, 0.1223, 0.641], ["Ga", 0.2813, 0.751, 0.4618], ["O", 0.2402, 0.9653, 0.1323], ["O", 0.5053, 0.3383, 0.2927], ["Ga", 0.9122, 0.5527, 0.5748], ["O", 0.7493, 0.0451, 0.3944], ["N", 0.1742, 0.7643, 0.0463], ["Ga", 0.8535, 0.315, 0.6763], ["Ga", 0.2303, 0.746, 0.8999], ["Ga", 0.3312, 0.0946, 0.1308], ["O", 0.6774, 0.6606, 0.7668], ["O", 0.0687, 0.849, 0.3127], ["Ga", 0.2799, 0.8093, 0.1676], ["O", 0.9516, 0.392, 0.5747], ["Ga", 0.7558, 0.1323, 0.893], ["O", 0.8932, 0.5511, 0.7404], ["Ga", 0.9567, 0.7519, 0.2832], ["O", 0.8931, 0.7845, 0.7904], ["O", 0.0867, 0.2039, 0.9392], ["N", 0.3294, 0.1901, 0.2569], ["O", 0.0236, 0.9638, 0.707], ["Si", 0.0992, 0.9333, 0.4133], ["O", 0.483, 0.4938, 0.9541], ["Ga", 0.5726, 0.7702, 0.8093], ["O", 0.8574, 0.7056, 0.5706], ["Ga", 0.5616, 0.7825, 0.0734], ["O", 0.5236, 0.9694, 0.3113], ["O", 0.504, 0.7864, 0.9398], ["O", 0.6736, 0.1657, 0.2071], ["Ga", 0.8368, 0.9282, 0.4455], ["Ga", 0.2588, 0.1596, 0.3938], ["O", 0.453, 0.0533, 0.7929], ["Ga", 0.9441, 0.0603, 0.6166], ["Ga", 0.7226, 0.5246, 0.1101], ["O", 0.0167, 0.9501, 0.9622], ["O", 0.6396, 0.0844, 0.9774], ["O", 0.6533, 0.7694, 0.5651], ["O", 0.9635, 0.254, 0.7633], ["O", 0.4386, 0.7917, 0.1671], ["O", 0.3184, 0.1283, 0.5486], ["O", 0.9997, 0.6251, 0.9498], ["N", 0.2759, 0.6416, 0.5711], ["O", 0.5262, 0.2772, 0.9028], ["O", 0.6074, 0.7327, 0.3411], ["O", 0.8335, 0.031, 0.8022], ["O", 0.2715, 0.8972, 0.8978], ["O", 0.6361, 0.392, 0.0722], ["Si", 0.9722, 0.2647, 0.8988], ["Ga", 0.9955, 0.6661, 0.7669], ["O", 0.9534, 0.7561, 0.1285], ["Si", 0.9997, 0.5123, 0.2137], ["Ga", 0.5135, 0.3299, 0.4616], ["Ga", 0.709, 0.7894, 0.2388], ["O", 0.8039, 0.3234, 0.3906], ["O", 0.1534, 0.2766, 0.4263], ["O", 0.2575, 0.2012, 0.7467], ["Si", 0.0547, 0.6885, 0.0681], ["Si", 0.7312, 0.4409, 0.3947], ["O", 0.1253, 0.7584, 0.7786], ["O", 0.2961, 0.4223, 0.2484], ["O", 0.4695, 0.0417, 0.0811], ["O", 0.3133, 0.6352, 0.841], ["O", 0.6761, 0.674, 0.1243], ["O", 0.6047, 0.1986, 0.449], ["O", 0.2546, 0.3914, 0.9008], ["O", 0.956, 0.5997, 0.3082], ["O", 0.1883, 0.0247, 0.3822], ["Ga", 0.369, 0.9255, 0.7846], ["Ga", 0.2281, 0.242, 0.8974], ["O", 0.6688, 0.1544, 0.7591], ["N", 0.4431, 0.7954, 0.7126], ["Si", 0.9198, 0.5117, 0.9785], ["N", 0.4848, 0.2777, 0.6454], ["Ga", 0.7627, 0.1921, 0.4487], ["O", 0.0936, 0.5764, 0.1371], ["Ga", 0.5889, 0.0426, 0.4244], ["Ga", 0.5988, 0.2988, 0.7481], ["Ga", 0.5205, 0.8501, 0.5825], ["Ga", 0.4824, 0.1176, 0.9385], ["N", 0.7244, 0.386, 0.7338], ["O", 0.709, 0.4549, 0.2571], ["O", 0.8565, 0.2249, 0.9568], ["O", 0.9816, 0.403, 0.9284], ["O", 0.4124, 0.4961, 0.714], ["Ga", 0.1747, 0.4041, 0.3365], ["O", 0.3214, 0.146, 0.9786], ["Si", 0.2237, 0.1151, 0.6492], ["O", 0.0464, 0.393, 0.2516], ["Ga", 0.7702, 0.7748, 0.6853], ["Ga", 0.3567, 0.375, 0.6261], ["Si", 0.1711, 0.5474, 0.5619]]}, "run_times": ["r²SCAN and HSE06 on the channel's crystal in our DFT code (4 atoms): 11 s on 16 vCPUs (Intel Xeon).", "melt, quench and vibrations of the glass with PET-MAD, 6 runs (126 atoms): 2,310 to 6,948 s each on 4 vCPUs (AMD EPYC).", "r²SCAN relaxation of the glass in our DFT code, 6 runs (126 atoms): 260 to 411 s each on 16 vCPUs (Intel Xeon).", "levels of the glass in our DFT code, once with HSE06 and twice with dielectric-dependent PBE0, 6 runs (126 atoms): 639 to 1,216 s each on 16 vCPUs (Intel Xeon).", "melt and quench of the insulator on the channel with PET-MAD, 10 runs (303 atoms): 795 to 1,922 s each on 16 vCPUs (AMD EPYC, Intel Xeon).", "r²SCAN relaxation of the stack in our DFT code, 10 runs (393 atoms): 368 to 1,239 s each on 16 vCPUs (Intel Xeon)."]}